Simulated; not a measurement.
{"formula": "Al2S3", "space_group": "Cc", "property": "band gap under pressure", "method": {"name": "r²SCAN, from cells of slightly less and more volume with the shape and atoms relaxed, at 0 K", "program": "dft", "known_error": "In our tests of r²SCAN on nine mostly stiff crystals without moments, the gap's dE/d ln V was on average 1.0 eV from the measured one and its dE/dP 7 meV per GPa, though a soft crystal's error per GPa can be many times that."}, "notes": ["The remaining notes are on the crystal's structure and ground state.", "The gap in r²SCAN is typically 20 to 30% too narrow, by our tests."], "caution": "The crystal's structure or ground state is in some doubt; see the notes after the results.", "structure": {"cell": {"a": 6.414, "b": 11.27, "c": 6.36, "beta": 108.66}, "sites": [["Al", "4a", 0, 0.0843, 0], ["Al", "4a", 0.0318, 0.2529, 0.5029], ["S", "4a", 0.1423, 0.4095, 0.3679], ["S", "4a", 0.1431, 0.0799, 0.3798], ["S", "4a", 0.1518, 0.2458, 0.8834]], "relaxed_in": "r²SCAN", "starting_structure": "a calculated one from the Alexandria database"}, "values": {"gap_slope_with_pressure_meV_per_GPa": -85.4, "gap_slope_with_log_volume_eV": 3.25, "least_direct_gap_slope_with_log_volume_eV": 3.25, "hydrostatic_bulk_modulus_GPa": 38.1}, "ground_state": {"method": "r²SCAN", "program": "dft", "energy_above_hull_meV_per_atom": 7, "band_gap_eV": 3.05, "magnetic_order": "none"}, "notes_on_the_results": {"notes": ["With 2% less and more volume (steps of 0.02 in ln V), and the shape and atoms relaxed, the pressure changes by +0.80 and −0.72 GPa, which is a bulk modulus of 38.1 GPa. Each 1% of volume changes a by 0.32%, b by 0.44% and c by 0.21%, and the angles too.", "The r²SCAN gap changes by −67 meV when squeezed and by +63 meV when stretched, so dE/d ln V is 3.25 eV and dE/dP is −85.4 meV per GPa.", "The gap stays direct, so the least direct gap has nearly the same slope.", "The remaining notes are on the crystal's structure and ground state.", "The crystal lies 7 meV per atom above another structure of this formula, one from the Materials Project in space group I4_1/amd."]}, "run_times": {"this_property": ["r²SCAN relaxation in a fixed cell, 7 runs (10 atoms, 192 k-points): from 6 s (3 steps) to 19 s (5 steps) on 16 vCPUs, summing to 88 s.", "r²SCAN single point with band energies, 3 runs (10 atoms, 36 k-points, bands at 58 k-points): 15 to 16 s each on 4 vCPUs (Intel Xeon), summing to 46 s.", "Together these used 27 vCPU-minutes."]}}